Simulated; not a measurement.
{"formula": "BaYCuS3", "space_group": "Cmcm", "property": "phonon spectrum", "method": {"name": "harmonic phonons by finite displacements in r²SCAN", "program": "The DFT code for the forces and phonopy 4.13 for the interpolation, with our own scripts for the force constants and sums", "known_error": "In our tests of r²SCAN on insulators without moments, the highest optical frequency at Γ, without any longitudinal shift, was typically 1.3% from the measured one (91 crystals) and the entropy at 298 K 1.2% (62), with nine in ten within about 6 and 4%, but one soft polar mode was 30% too low."}, "notes": ["The force constants are from frozen waves at 12 distinct wavevectors, on a superlattice that is at least 16 Å across.", "The LO–TO splitting is from Born charges and ε∞ found by perturbation theory with r²SCAN.", "The optical frequencies at Γ are without the shift of the longitudinal modes.", "The sums over the modes are given whether or not the crystal survives to each temperature, and leave out anharmonicity and thermal expansion.", "An instability between the calculated wavevectors could be missed, as could a weak one to a uniform strain.", "The Debye temperature is that of a Debye spectrum with the same mean frequency, and can lie far from the usual one, which rests on the sound waves.", "The dispersion's lines are in the reciprocal axes of the conventional cell, and run from Γ up to the wave that doubles the primitive cell. A point with * is interpolated, which is least sure for the lowest branches, and can make a real mode imaginary. At ζ = 0 the longitudinal modes have their shift for that direction.", "Wavevectors q are in the reciprocal axes of the conventional cell. After ≡ comes the shortest equivalent one.", "The remaining notes are on the crystal's structure and ground state.", "r²SCAN puts Cu's and Ag's filled d levels too high, so such a compound's gap is typically 0.6 to 1.1 eV too narrow, and can close."], "values": {"has_imaginary_modes": false, "highest_frequency_cm-1": 333, "optical_frequencies_at_gamma_cm-1": [62, 65, 71, 73, 83, 85, 87, 94, 107, 110, 110, 113, 129, 129, 172, 196, 199, 206, 211, 212, 221, 227, 228, 228, 242, 246, 259, 264, 264, 280, 289, 290, 318], "highest_longitudinal_frequency_at_gamma_cm-1": 333, "frequencies_at_zone_boundary_cm-1": {"q = (1, 0, 0) ≡ (0, 1, 0)": [22, 55, 58, 61, 71, 72, 75, 81, 85, 88, 88, 91, 106, 112, 117, 122, 133, 182, 198, 202, 204, 208, 213, 217, 227, 227, 229, 241, 250, 262, 274, 275, 291, 294, 296, 317], "q = (0, 0, 1/2)": [31, 31, 42, 42, 65, 65, 86, 86, 91, 91, 98, 98, 109, 109, 124, 124, 147, 147, 197, 197, 209, 209, 227, 227, 228, 228, 240, 240, 250, 250, 272, 272, 282, 282, 328, 328], "q = (1, 0, 1/2) ≡ (0, 1, 1/2)": [46, 46, 70, 70, 71, 71, 77, 77, 89, 89, 93, 93, 97, 97, 119, 119, 156, 156, 199, 199, 207, 207, 226, 226, 228, 228, 229, 229, 251, 251, 278, 278, 285, 285, 318, 318], "q = (1/2, 1/2, 0)": [53, 54, 76, 78, 90, 99, 99, 100, 101, 102, 105, 107, 113, 115, 120, 162, 165, 176, 208, 215, 217, 224, 226, 228, 230, 239, 244, 247, 252, 259, 259, 272, 274, 280, 282, 312], "q = (1/2, 1/2, 1/2)": [54, 54, 77, 77, 95, 95, 99, 99, 104, 104, 107, 107, 116, 116, 146, 146, 167, 167, 210, 210, 217, 217, 231, 231, 238, 238, 240, 240, 256, 256, 261, 261, 278, 278, 304, 304]}, "dispersion_cm-1": {"(ζ, 0, 0)": {"ζ = 0": [0, 0, 0, 62, 65, 71, 73, 83, 86, 87, 94, 107, 110, 111, 113, 129, 129, 172, 199, 206, 211, 212, 221, 227, 228, 229, 242, 246, 259, 264, 264, 280, 289, 290, 292, 318], "ζ = 1/2": [53, 54, 77, 78, 90, 97, 100, 101, 102, 102, 105, 107, 113, 114, 119, 162, 169, 174, 207, 215, 218, 225, 226, 228, 229, 240, 244, 247, 252, 256, 259, 274, 275, 280, 281, 312], "ζ = 1": [22, 55, 58, 61, 71, 72, 75, 81, 85, 88, 88, 91, 106, 112, 117, 122, 133, 182, 198, 202, 204, 208, 213, 217, 227, 227, 229, 241, 250, 262, 274, 275, 291, 294, 296, 317]}, "(0, ζ, 0)": {"ζ = 0": [0, 0, 0, 62, 65, 71, 73, 83, 85, 87, 94, 110, 111, 113, 113, 129, 147, 172, 196, 199, 206, 211, 212, 221, 227, 228, 229, 246, 259, 262, 264, 278, 289, 290, 302, 318], "ζ = 1/2": [17, 37, 52, 58, 65, 68, 71, 83, 84, 84, 92, 102, 108, 113, 119, 131, 136, 177, 197, 200, 205, 210, 212, 219, 227, 228, 229, 248, 249, 263, 268, 278, 290, 292, 299, 317], "ζ = 1": [22, 55, 58, 61, 71, 72, 75, 81, 85, 88, 88, 91, 106, 112, 117, 122, 133, 182, 198, 202, 204, 208, 213, 217, 227, 227, 229, 241, 250, 262, 274, 275, 291, 294, 296, 317]}, "(0, 0, ζ)": {"ζ = 0": [0, 0, 0, 65, 68, 71, 73, 83, 85, 87, 94, 107, 110, 111, 117, 129, 132, 172, 196, 199, 206, 211, 221, 227, 228, 229, 238, 242, 259, 262, 264, 264, 280, 289, 318, 333], "ζ = 1/4*": [14, 22, 36, 57, 58, 72, 82, 86, 86, 88, 93, 107, 108, 110, 120, 127, 135, 164, 197, 198, 207, 211, 222, 227, 228, 229, 239, 241, 253, 255, 267, 273, 278, 287, 322, 332], "ζ = 1/2": [31, 31, 42, 42, 65, 65, 86, 86, 91, 91, 98, 98, 109, 109, 124, 124, 147, 147, 197, 197, 209, 209, 227, 227, 228, 228, 240, 240, 250, 250, 272, 272, 282, 282, 328, 328]}}, "density_of_states": {"bin_width_cm-1": 20, "percent_of_modes": [0, 1, 6, 8, 11, 14, 5, 3, 3, 0, 11, 12, 10, 9, 4, 4, 0]}, "mean_frequency_cm-1": 173, "mean_frequency_by_element_cm-1": {"Ba": 83, "Y": 150, "Cu": 115, "S": 231}, "debye_temperature_of_the_mean_frequency_K": 333, "widest_gap_cm-1": 14, "branch_groups": [{"branches": 18, "range_cm-1": [0, 182], "kinetic_energy_percent": {"Ba": 33, "Cu": 29, "Y": 26, "S": 13}}, {"branches": 18, "range_cm-1": [196, 333], "kinetic_energy_percent": {"S": 87}}], "zero_point_energy_meV_per_atom": 32.3, "vibrational_free_energy_meV_per_atom": {"50 K": 32, "100 K": 28, "200 K": 8, "298 K": -22, "600 K": -156, "1000 K": -393}, "vibrational_entropy_J_per_K_mol_atoms": {"50 K": 3.9, "100 K": 11.7, "200 K": 24.7, "298 K": 33.6, "600 K": 50.4, "1000 K": 63.0}, "isochoric_heat_capacity_J_per_K_mol_atoms": {"50 K": 7.4, "100 K": 15.3, "200 K": 21.5, "298 K": 23.3, "600 K": 24.5, "1000 K": 24.8}, "isochoric_specific_heat_at_298_K_J_per_g_K": 0.362, "mean_on_site_force_constant_N_per_m": {"Ba": 66, "Y": 137, "Cu": 59, "S": 107}, "rms_displacement_along_one_axis_at_298_K_Å": {"Ba": 0.109, "Y": 0.085, "Cu": 0.115, "S": 0.091}, "rms_displacement_along_one_axis_at_0_K_Å": {"Ba": 0.041, "Y": 0.039, "Cu": 0.052, "S": 0.051}, "rms_displacement_by_axis_at_298_K_Å": {"Ba": {"a": 0.086, "b": 0.098, "c": 0.137}, "Y": {"a": 0.081, "b": 0.094, "c": 0.08}, "Cu": {"a": 0.125, "b": 0.114, "c": 0.105}, "S": {"a": 0.087, "b": 0.093, "c": 0.093}}}, "structure": {"cell": {"a": 4.012, "b": 13.524, "c": 10.242}, "sites": [["Ba", "4c", 0, 0.256, 0.25], ["Y", "4a", 0, 0, 0], ["Cu", "4c", 0, 0.5322, 0.25], ["S", "4c", 0, 0.9347, 0.25], ["S", "8f", 0, 0.3687, 0.5644]], "relaxed_in": "r²SCAN", "starting_structure": "a calculated one from the Materials Project"}, "ground_state": {"method": "r²SCAN", "program": "dft", "energy_above_hull_meV_per_atom": 0, "magnetic_order": "none"}, "notes_on_the_results": {"notes": ["The zone's boundary is listed only where a wave doubles the cell. The softest mode there has 43% of its kinetic energy on Ba, 23% on Y, 22% on S and 11% on Cu, and moves the atoms mostly along c."]}, "run_times": {"this_property": ["r²SCAN single point (12 atoms, 96 k-points): 19 s on 4 vCPUs (AMD EPYC).", "r²SCAN single point, 55 runs: from 12 s (12 atoms, 96 k-points) to 27 s (24 atoms, 48 k-points) on 16 vCPUs (AMD EPYC), summing to 18 min.", "r²SCAN single point, 59 runs (48 atoms, 24 k-points): 32 to 55 s each on 16 vCPUs (AMD EPYC), summing to 39 min.", "r²SCAN DFPT permittivity and Born charges with their ground state (12 atoms, 81 k-points, further k-points of its own for the field's response): 39 s on 16 vCPUs (AMD EPYC).", "phonopy, phonon spectrum and thermal properties from given force constants (12 atoms): 5 s on 4 vCPUs (Intel Xeon).", "phonopy, phonon density of states from given force constants (12 atoms): 2 s on 4 vCPUs (Intel Xeon).", "phonopy, phonon dispersion from given force constants (12 atoms): 1 s on 4 vCPUs (Intel Xeon).", "Together these used 15 vCPU-hours."]}}